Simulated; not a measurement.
{"formula": "La2NiScO6", "space_group": "P2_1/c", "property": "relaxed structure and formation energy", "method": {"name": "r²SCAN+U (U = 2.4 eV on Ni)", "program": "dft", "known_error": "On oxides and halides with a U in our tests, it missed measured formation enthalpies by 0.03 eV per atom and volumes by 1% on average. Its competing phases and elements may have used any of our builds. Put on one zero, their energies agreed within 0.13 meV per atom in nine of ten, but about one magnetic run in fifty ended in another state."}, "notes": ["A learned potential took the relaxation's first steps, and DFT finished it. No distortion of lower symmetry was looked for, except any that an order of spins or orbitals brings, so the crystal may be unstable against one.", "The hull is built from a list of measured and predicted phases of these elements, in the same method. Most of those were relaxed by a learned potential and then loosely by DFT, which in a few left the potential's cell as it was.", "The energies of the metals with a U, and of O₂, F₂ and Cl₂, each have a shift that is fitted to measured formation enthalpies.", "A label such as O1 counts that element's sites, in the structure's order.", "Through its 9 O, La shares faces with 1 Ni and 1 Sc, edges with 6 La, 3 Ni and 3 Sc, and corners with 6 La. Through its 6 O, Ni shares faces with 2 La, edges with 6 La, and corners with 6 Sc. Through its 6 O, Sc shares faces with 2 La, edges with 6 La, and corners with 6 Ni.", "Our list of phases has no other structure of this formula, so none was compared.", "Its gap is called direct or indirect in the zone of the magnetic cell, which is twice as large as the crystal's primitive cell and folds its bands.", "In our tests on oxides, the gap in r²SCAN with a U missed measured ones by 0.5 eV on average, and was about as often too wide as too narrow.", "r²SCAN+U can choose the wrong magnetic order, or give one to a crystal that really has none."], "caution": "Some of these results are doubtful; see the notes after them.", "values": {"formation_energy_eV_per_atom": -3.161, "energy_above_hull_meV_per_atom": 39, "band_gap_eV": 0.9, "gap_is_direct": false, "least_direct_gap_eV": 1.06, "density_g_per_cm3": 6.41, "volume_Å3_per_atom": 12.36, "magnetic_order": "antiferromagnetic", "kind_of_order_is_decided_in_this_method": true, "net_moment_μB_per_formula_unit": 0.0, "dimensions_of_bonding": 3, "is_polar": false, "nearest_neighbours_Å": {"Ni–O": 1.9, "Sc–O": 2.06, "La–O": 2.36}, "neighbours": {"La": "9 O at 2.36 to 3.01 Å [1 more O at 3.17 Å]", "Ni": "6 O (4 at 1.90 and 2 at 2.13 Å) [NiO₆ octahedron, uneven bonds]", "Sc": "6 O (2 at 2.06 and 4 at 2.08 Å) [ScO₆ octahedron, angles 87 to 93°]", "O1": "1 Ni at 1.90 Å, 1 Sc at 2.08 Å (Ni–O–Sc 155°) and 3 La (1 at 2.47, 1 at 2.66 and 1 at 2.85 Å)", "O2": "1 Ni at 1.90 Å, 1 Sc at 2.08 Å (Ni–O–Sc 155°) and 3 La (1 at 2.46, 1 at 2.63 and 1 at 2.98 Å)", "O3": "1 Sc at 2.06 Å, 1 Ni at 2.13 Å and 3 La (1 at 2.36, 1 at 2.56 and 1 at 3.01 Å)"}, "shortest_distances_of_other_pairs_Å": {"La–Ni": 3.28, "La–Sc": 3.32, "La–La": 3.82, "Ni–Sc": 3.89}, "lowest_mixture_of_other_formulas": [{"formula": "LaNiO3", "space_group": "R-3c", "share_of_atoms": 0.5, "formation_energy_eV_per_atom": -2.478, "structure_is_from": "the Materials Project"}, {"formula": "LaScO3", "space_group": "Pnma", "share_of_atoms": 0.5, "formation_energy_eV_per_atom": -3.921, "structure_is_from": "the Materials Project"}], "energy_above_that_mixture_meV_per_atom": 39}, "structure": {"cell": {"a": 5.514, "b": 5.485, "c": 9.755, "beta": 123.05}, "sites": [["La", "4e", 0.2382, 0.0279, 0.7465], ["Ni", "2a", 0, 0, 0], ["Sc", "2d", 0.5, 0, 0.5], ["O", "4e", 0.1654, 0.2297, 0.4575], ["O", "4e", 0.2211, 0.7109, 0.4549], ["O", "4e", 0.3354, 0.0136, 0.2533]], "relaxed_in": "r²SCAN+U (U = 2.4 eV on Ni)", "before_relaxation": {"source": "a calculated one from the Alexandria database", "space_group": "P2_1/c", "cell": {"a": 5.54, "b": 5.549, "c": 9.814, "beta": 122.84}, "sites": [["La", "4e", 0.2362, 0.0353, 0.7462], ["Ni", "2a", 0, 0, 0], ["Sc", "2d", 0.5, 0, 0.5], ["O", "4e", 0.1585, 0.2251, 0.4541], ["O", "4e", 0.2213, 0.7074, 0.4503], ["O", "4e", 0.3424, 0.0196, 0.2541]]}}, "notes_on_the_results": {"notes": ["The formation energy is relative to double hcp La, Ni's fitted energy, hcp Sc (ferromagnetic in r²SCAN, unlike the real metal; the moments lower that metal by about 40 meV per Sc atom) and O₂'s fitted energy.", "Occupations of the d shells' natural orbitals, out of 1 for each spin, with U = 2.4 eV on Ni: Ni, majority 1.00 × 3, 0.99, 0.58 and minority 1.00 × 2, 0.99, 0.35, 0.23.", "The electrons with a U may settle in several states, and this is the lowest that a search found in this cell."]}, "run_times": {"relaxation_and_ground_state": ["The learned potential PET-OMat, first guess at the structure, which DFT may not use (20 atoms): 15 s on 4 vCPUs (AMD EPYC).", "r²SCAN+U single point, 5 runs (20 atoms): from 22 s (72 k-points, light settings) to 34 s (36 k-points, spin-polarised) on 4 vCPUs (AMD EPYC), summing to 2.4 min.", "r²SCAN+U single point, 17 runs (spin-polarised): from 11 s (20 atoms, 72 k-points, light settings) to 77 s (40 atoms, 96 k-points) on 16 vCPUs (AMD EPYC), summing to 9.9 min.", "r²SCAN+U search for the lowest filling of the orbitals, 3 runs (spin-polarised, light settings): from 52 s (40 atoms, 9 k-points) to 2.4 min (20 atoms, 12 k-points) on 4 vCPUs (AMD EPYC), summing to 4.8 min.", "r²SCAN+U relaxation (20 atoms, 72 k-points, spin-polarised, 7 steps): 30 s on 16 vCPUs (AMD EPYC).", "r²SCAN+U single point with band energies, 3 runs (40 atoms, 96 k-points, spin-polarised): from 75 s (bands at 10 k-points) to 4.7 min (bands at 95 k-points) on 16 vCPUs (AMD EPYC), summing to 7.5 min.", "Together these used 5.2 vCPU-hours."]}}